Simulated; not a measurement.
{"formula": "La2Ag3AuGa4", "space_group": "P-4m2", "property": "orbital make-up of the electronic states", "method": {"name": "r²SCAN, with Löwdin's projections of the states", "program": "our DFT code", "known_error": "In our tests on 61 crystals, our DFT code and VASP agreed within 0.05 eV on a centre and 1 point on a share nine times in ten, but another choice of orbitals often changes a share by 10 to 60% of itself, and typically moves a centre by 0.1 eV, or by 0.3 for an early metal's d and 0.7 for a metal's p."}, "notes": ["Our DFT code projects the states on free atoms' orbitals, made orthogonal by Löwdin's method, and our own script averages over energy, so counts and shares are approximate.", "A shell's centre is the mean energy of the middle 80% of its filled states, over all its element's atoms, and its marks are the means around their 10% and 90% points. Its count includes its share of the bonds, so a formally empty shell has one too.", "Energies are from the Fermi level, and states are counted down to −12 eV, or −17 for La 5d, Ga 4s and Ga 4p. A shell may have gaps between its marks, so its centre is a mean and needn't be a level. Weight in a distant band can pull a mark far out, and the centre too.", "Densities of states are of both spins, and are converged to about 5%, except beside narrow peaks and in dips. Those at the Fermi level are averaged over about 0.1 eV, so beside a steep edge they take in its tail.", "The rest of the states lies in shells that aren't named, such as most elements' outer s, or in no orbital, as between the atoms. Most metals' empty p shells aren't projected on, so their neighbours' counts and shares take in part of that weight.", "The d shell of La is wide enough to take in part of the neighbours' states, so its weight in the filled states and at the Fermi level can be too high.", "The f shell of La is empty in the free atom, so its count is mixed in from other states, and its weight in the filled states and at the Fermi level depends much on the projection.", "These states are calculated without spin–orbit coupling, which would split Au 5d."], "structure": {"cell": {"a": 4.45, "c": 10.645}, "sites": [["La", "2g", 0, 0.5, 0.2495], ["Ag", "1a", 0, 0, 0], ["Ag", "2g", 0, 0.5, 0.6305], ["Au", "1b", 0.5, 0.5, 0], ["Ga", "1c", 0.5, 0.5, 0.5], ["Ga", "1d", 0, 0, 0.5], ["Ga", "2g", 0, 0.5, 0.8691]], "relaxed_in": "r²SCAN", "starting_structure": "a calculated one from the Alexandria database"}, "values": {"filled_shells": {"La 5d": {"electrons_per_atom": 2.1, "centre_eV": -2.14, "lower_mark_eV": -6.7, "upper_mark_eV": -0.2}, "La 4f": {"electrons_per_atom": 0.1, "centre_eV": -1.66, "lower_mark_eV": -5.5, "upper_mark_eV": -0.2}, "Ag 4d": {"electrons_per_atom": 9.7, "centre_eV": -5.35, "lower_mark_eV": -6.2, "upper_mark_eV": -4.3}, "Au 5d": {"electrons_per_atom": 9.5, "centre_eV": -4.86, "lower_mark_eV": -6.1, "upper_mark_eV": -3.6}, "Ga 4s": {"electrons_per_atom": 1.3, "centre_eV": -6.36, "lower_mark_eV": -8.5, "upper_mark_eV": -1.9}, "Ga 4p": {"electrons_per_atom": 2.4, "centre_eV": -2.53, "lower_mark_eV": -6.2, "upper_mark_eV": -0.3}}, "states_at_the_fermi_level_per_eV_per_atom": 0.59, "mean_states_per_eV_per_atom_in_ranges_from_the_fermi_level": {"−1.5 to 0 eV": 0.54, "−0.3 to 0 eV": 0.57, "0 to 0.3 eV": 0.49, "0 to 1.5 eV": 0.39}, "shares_at_the_fermi_level_percent": {"Ga 4p": 41, "La 5d": 39, "Ag 4d": 5, "La 4f": 4, "Ga 4s": 3, "Au 5d": 2, "the rest": 7}, "states_at_the_fermi_level_per_eV_per_atom_of_its_element": {"La 5d": 1.14, "La 4f": 0.11, "Ag 4d": 0.097, "Au 5d": 0.15, "Ga 4s": 0.047, "Ga 4p": 0.6}}, "ground_state": {"method": "r²SCAN", "program": "our DFT code", "energy_above_hull_meV_per_atom": 68, "magnetic_order": "none"}, "notes_on_the_results": {"notes": ["Within 1.5 eV of the Fermi level the density of states, per eV and atom and averaged over about 0.1 eV, is highest (0.67) at −0.45 eV. It stays above half of that from −1.83 to +1.18 eV, which reaches beyond those 1.5 eV. Within 1.5 eV of the Fermi level it is lowest (0.26) at the upper end of that range."]}, "run_times": {"this_property": ["Our DFT code, r²SCAN single point with density of states (10 atoms, 256 k-points, 1,575-point k-mesh for the density of states): 64 s on 16 vCPUs (Intel Xeon)."]}}